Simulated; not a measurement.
{"formula": "C3HO6Tb", "space_group": "Pnma", "property": "orbital make-up of the electronic states", "method": {"name": "r²SCAN+rVV10, with Löwdin's projections of the states", "program": "our DFT code", "known_error": "In our tests on 61 crystals, our DFT code and VASP agreed within 0.05 eV on a centre and 1 point on a share nine times in ten, but another choice of orbitals often changes a share by 10 to 60% of itself, and typically moves a centre by 0.1 eV, or by 0.3 for an early metal's d and 0.7 for a metal's p."}, "notes": ["Our DFT code projects the states on free atoms' orbitals, made orthogonal by Löwdin's method, and our own script averages over energy, so counts and shares are approximate.", "A shell's centre is the mean energy of the middle 80% of its filled states, over all its element's atoms, and its marks are the means around their 10% and 90% points. Its count includes its share of the bonds, so a formally empty shell has one too.", "Energies are from the valence-band top, and states are counted down to −12 eV. A shell may have gaps between its marks, so its centre is a mean and needn't be a level. Weight in a distant band can pull a mark far out, and the centre too.", "The shares of the highest filled and the lowest empty state are means over any states that are degenerate with them. Those within 0.3 eV can differ, since a flatter band nearby can outweigh that state.", "The rest of the states lies in shells that aren't named, such as most elements' outer s, or in no orbital, as between the atoms. Most metals' empty p shells aren't projected on, so their neighbours' counts and shares take in part of that weight.", "The d shell of Tb is wide enough to take in part of the neighbours' states, so its weight in the filled states can be too high.", "The remaining notes are on the crystal's structure and ground state.", "Tb is calculated as trivalent, with its 4f electrons held in the core, so their moment and levels are left out. Its PAW file is pslibrary's, regenerated with an added f projector that was set by agreement with VASP.", "Tb's filled 4f level can really lie above the anions' bands, and narrow the gap greatly.", "The gap in r²SCAN+rVV10 is usually too narrow, unless a real 4f level lies inside it."], "caution": "Some of these results are doubtful; see the notes after them.", "structure": {"cell": {"a": 6.984, "b": 10.495, "c": 6.546}, "sites": [["Tb", "4c", 0.2017, 0.25, 0.1334], ["H", "4c", 0.2837, 0.25, 0.6192], ["C", "4c", 0.1281, 0.25, 0.6297], ["C", "8d", 0.0958, 0.5211, 0.9516], ["O", "4c", 0.0348, 0.25, 0.4629], ["O", "4c", 0.0543, 0.25, 0.8029], ["O", "8d", 0.0877, 0.6238, 0.8506], ["O", "8d", 0.24, 0.0456, 0.9794]], "relaxed_in": "r²SCAN+rVV10", "starting_structure": "a measured one from the Crystallography Open Database"}, "values": {"filled_shells": {"Tb 5d": {"electrons_per_atom": 1.2, "centre_eV": -4.25, "lower_mark_eV": -8.0, "upper_mark_eV": -1.2}, "H 1s": {"electrons_per_atom": 0.8, "centre_eV": -5.77, "lower_mark_eV": -9.5, "upper_mark_eV": -0.5}, "C 2p": {"electrons_per_atom": 1.9, "centre_eV": -6.27, "lower_mark_eV": -10.5, "upper_mark_eV": -3.1}, "O 2p": {"electrons_per_atom": 4.7, "centre_eV": -3.45, "lower_mark_eV": -7.3, "upper_mark_eV": -0.9}}, "shares_within_0.3_eV_of_the_valence_band_top_percent": {"O 2p": 76, "H 1s": 9, "C 2p": 6, "Tb 5d": 2, "the rest": 7}, "shares_within_0.3_eV_of_the_conduction_band_bottom_percent": {"C 2p": 48, "O 2p": 45, "Tb 5d": 3, "the rest": 3}, "shares_of_the_highest_filled_state_percent": {"O 2p": 75, "H 1s": 9, "C 2p": 7, "Tb 5d": 2, "the rest": 7}, "shares_of_the_lowest_empty_state_percent": {"C 2p": 48, "O 2p": 43, "Tb 5d": 6, "the rest": 3}}, "ground_state": {"method": "r²SCAN+rVV10", "program": "our DFT code", "energy_above_hull_meV_per_atom": 73, "magnetic_order_without_4f_moments": "none"}, "notes_on_the_results": {"notes": ["What a shell has below the lowest energy that is counted, as in the 2s bands of N, O and F, is left out, so its count can be short. That limit may run through a band here, so the marks and centres of C 2p may depend on it."]}, "run_times": {"this_property": ["Our DFT code, r²SCAN+rVV10 single point with density of states (44 atoms, 48 k-points, 432-point k-mesh for the density of states): 76 s on 16 vCPUs (AMD EPYC)."]}}